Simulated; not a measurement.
{"formula": "Tl2U3O8(IO3)4", "space_group": "P-1", "property": "electric field gradients and quadrupole couplings", "method": {"name": "r²SCAN", "program": "dft", "known_error": "In our tests on 74 crystals, 83 quadrupole couplings of various elements lay typically 10% from the measured ones, and within 25% four times in five, though small ones can be far off."}, "notes": ["The gradients are for atoms at rest. Vzz is the tensor's principal value of largest size. A coupling is the size of eQVzz/h, for the isotope's tabulated quadrupole moment Q (Stone, IAEA, INDC(NDS)-0833, 2021). A site's number counts its element's sites in the structure's order. The gradients are calculated with harder PAW data than usual, which can change the gradients at elements other than U by about a tenth.", "Spin–orbit coupling is left out, which can move the gradients at and beside Tl, U and I. In our tests it moved some heavy elements' by next to nothing, and Bi's in Bi₂Se₃ by over half.", "The remaining notes are on the crystal's structure and ground state.", "Where empty 5f levels set the gap, that in r²SCAN can be far narrower than a hybrid functional's, and we haven't tested it against measurement.", "With spin–orbit coupling a gap in r²SCAN is usually too narrow, so it needn't be nearer the real one than the gap without."], "structure": {"cell": {"a": 7.073, "b": 8.039, "c": 9.109, "alpha": 91.47, "beta": 105.33, "gamma": 91.61}, "sites": [["Tl", "2i", 0.2485, 0.5918, 0.8409], ["U", "1a", 0, 0, 0], ["U", "2i", 0.4482, 0.0784, 0.8049], ["I", "2i", 0.1248, 0.7996, 0.3798], ["I", "2i", 0.293, 0.3495, 0.4366], ["O", "2i", 0.0437, 0.287, 0.4403], ["O", "2i", 0.0517, 0.2097, 0.0769], ["O", "2i", 0.0898, 0.5997, 0.2836], ["O", "2i", 0.1053, 0.1032, 0.7086], ["O", "2i", 0.2291, 0.9078, 0.2383], ["O", "2i", 0.3093, 0.9862, 0.986], ["O", "2i", 0.3489, 0.5224, 0.5741], ["O", "2i", 0.4253, 0.1874, 0.5549], ["O", "2i", 0.4266, 0.8683, 0.7246], ["O", "2i", 0.4647, 0.2917, 0.876]], "relaxed_in": "r²SCAN", "starting_structure": "a measured one from the Crystallography Open Database"}, "values": {"sites": {"Tl": {"Vzz_1e21_V_per_m2": -3.53, "asymmetry": 0.58}, "U1": {"Vzz_1e21_V_per_m2": -90.7, "asymmetry": 0.58, "Vzz_axis": "at 88° to its shortest bond (to O)"}, "U2": {"Vzz_1e21_V_per_m2": 83.0, "asymmetry": 0.12, "Vzz_axis": "towards a neighbouring O"}, "I1": {"Vzz_1e21_V_per_m2": -59.9, "asymmetry": 0.33, "isotope": "127I", "quadrupole_coupling_size_MHz": 997, "highest_NQR_line_MHz": 293}, "I2": {"Vzz_1e21_V_per_m2": -59.8, "asymmetry": 0.2, "isotope": "127I", "quadrupole_coupling_size_MHz": 995, "highest_NQR_line_MHz": 296}, "O1": {"Vzz_1e21_V_per_m2": 14.9, "asymmetry": 0.17, "isotope": "17O", "quadrupole_coupling_size_MHz": 9.2, "highest_NQR_line_MHz": 2.74}, "O2": {"Vzz_1e21_V_per_m2": -1.18, "asymmetry": 0.68, "isotope": "17O", "quadrupole_coupling_size_MHz": 0.73, "highest_NQR_line_MHz": 0.203}, "O3": {"Vzz_1e21_V_per_m2": 15.1, "asymmetry": 0.24, "isotope": "17O", "quadrupole_coupling_size_MHz": 9.35, "highest_NQR_line_MHz": 2.77}, "O4": {"Vzz_1e21_V_per_m2": 14.8, "asymmetry": 0.05, "isotope": "17O", "quadrupole_coupling_size_MHz": 9.17, "highest_NQR_line_MHz": 2.75}, "O5": {"Vzz_1e21_V_per_m2": 12.1, "asymmetry": 0.25, "isotope": "17O", "quadrupole_coupling_size_MHz": 7.48, "highest_NQR_line_MHz": 2.22}, "O6": {"Vzz_1e21_V_per_m2": -4.06, "asymmetry": 0.24, "isotope": "17O", "quadrupole_coupling_size_MHz": 2.51, "highest_NQR_line_MHz": 0.746}, "O7": {"Vzz_1e21_V_per_m2": 15.1, "asymmetry": 0.12, "isotope": "17O", "quadrupole_coupling_size_MHz": 9.38, "highest_NQR_line_MHz": 2.8}, "O8": {"Vzz_1e21_V_per_m2": 14.0, "asymmetry": 0.13, "isotope": "17O", "quadrupole_coupling_size_MHz": 8.7, "highest_NQR_line_MHz": 2.6}, "O9": {"Vzz_1e21_V_per_m2": 1.21, "asymmetry": 0.14, "isotope": "17O", "quadrupole_coupling_size_MHz": 0.751, "highest_NQR_line_MHz": 0.224}, "O10": {"Vzz_1e21_V_per_m2": 1.22, "asymmetry": 0.55, "isotope": "17O", "quadrupole_coupling_size_MHz": 0.758, "highest_NQR_line_MHz": 0.216}}}, "ground_state": {"method": "r²SCAN", "program": "dft", "energy_above_hull_meV_per_atom": 0, "magnetic_order": "none"}, "run_times": {"this_property": ["r²SCAN single point with electric field gradients (29 atoms, 90 k-points, 800 eV cutoff): 2.3 min on 16 vCPUs (AMD EPYC)."]}}